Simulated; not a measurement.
{"formula": "BaCaHgBi2", "space_group": "Cmc2_1", "property": "optical response and colour of a metal", "method": {"name": "r²SCAN+rVV10", "program": "dft", "known_error": "In our tests on 21 metals, its reflectance near 633 nm missed the measured one by 4 percentage points in the median, but by 19 to 28 in copper, TiN and AuAl₂, and in an earlier test by 38 in VN."}, "notes": ["The spectrum is that of independent particles, without local fields or spin–orbit coupling. The free electrons' damping isn't calculated, but taken as 0.1 eV. The transitions between bands are smeared by 0.1 eV, and their lifetimes, which would smooth peaks and dips, are left out.", "A reflectance is a flat surface's at normal incidence, and the colour is that of its mirror reflection in daylight. They and ε are means over polarisations. The film is free-standing and has that mean ε, and the sunlight is AM1.5G. The sphere is far smaller than the wavelength, and a value for a range is a mean over photon energy. The dip is the lowest clear local minimum from 390 to 750 nm, and its place is only rough."], "caution": "Some of these results are doubtful; see the notes after them.", "structure": {"cell": {"a": 4.827, "b": 18.833, "c": 7.511}, "sites": [["Ba", "4a", 0, 0.1985, 0], ["Ca", "4a", 0, 0.0146, 0.3159], ["Hg", "4a", 0, 0.4033, 0.1576], ["Bi", "4a", 0, 0.1657, 0.5161], ["Bi", "4a", 0, 0.4378, 0.5475]], "relaxed_in": "r²SCAN+rVV10", "starting_structure": "a calculated one from the Open Quantum Materials Database"}, "values": {"unscreened_plasma_energy_of_free_electrons_eV": null, "polarisation_of_plasmon_and_onset": "none, as they are those of the mean ε", "lowest_plasmon_eV": null, "interband_onset_eV": null, "reflectance_percent": {"450 nm": 47, "550 nm": 50, "633 nm": 51, "650 nm": 50}, "permittivity_at_633_nm": {"ε1": 17, "ε2": 22}, "dip_in_reflectance": {"wavelength_nm": 390, "reflectance_percent": 46}, "interband_ε2": {"0.5 eV": 3.0, "0.75 eV": 3.0, "1 eV": 4.4, "1.25 eV": 5.9, "1.5 eV": 8.2, "2 eV": 22, "3 eV": 15, "5 eV": 5.9}, "colour_CIELAB": {"L*": 76, "a*": 0, "b*": 3, "C*": 3}, "sunlight_absorbed_by_an_opaque_piece_percent": 55, "daylight_through_a_10_nm_film_percent": 21, "width_of_hyperbolic_range_eV": 0.0, "absorption_of_a_small_sphere_in_water_um2_per_um3": {"400 to 700 nm": 11, "700 to 1350 nm": 1.7}, "mean_interband_ε2_from_800_to_2500_nm": 4.8}, "ground_state": {"method": "r²SCAN+rVV10", "program": "dft", "energy_above_hull_meV_per_atom": 0, "magnetic_order": "none"}, "notes_on_the_results": {"notes": ["In this method it is a semimetal, whose few free carriers depend on how the Fermi level is smeared. Their plasma energy comes out about 0.2 eV (0.2 along a, 0.1 along b and 0.2 along c), which is too rough to count as a value, and the plasmon gets none either.", "Up to 8 eV, the mean ε₂ of the transitions between bands has a local peak of 23 at 2.1 eV. It is already over 1 at 0.3 eV, the lowest energy that is looked at, so no onset is given.", "At 633 nm, depending on the polarisation, it reflects 49% along a, 48% along b and 54% along c, a contrast of 6 points.", "The absorption of a small sphere of it in water has no strong, clear peak between 0.5 and 5 eV, but rises to 88 μm² per μm³ by 5 eV. The sphere's plasmon needs ε₁ near −3.5 and a small ε₂.", "From 3.42 eV to 3.64 eV, ε₁ is negative for one polarisation and positive for another. But to count as hyperbolic it has to be larger in size than ε₂ in both, and no such range is 0.05 eV wide. Within that stretch it comes nearest at 3.54 eV, where ε is 1.1 + 14i along a, −1.5 + 16i along b and 0.30 + 11i along c.", "The remaining notes are on the crystal's structure and ground state.", "The ground state's bands, in r²SCAN+rVV10, touch or overlap only slightly, and that functional can close a real gap.", "Spin–orbit coupling takes the ground state's density of states at the Fermi level from 0.00 to 0.03 per eV per atom."]}, "run_times": {"this_property": ["r²SCAN+rVV10 single point with independent-particle optics (10 atoms, 162 k-points, 181 bands, k·p interpolation between the k-points): 4.9 min on 4 vCPUs (Intel Xeon)."]}}